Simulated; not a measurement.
{"title": "H₂O breaking the Ge–Si back bond of (*Ge)(*Si)Ge(OH)₂, with a second H₂O as the proton's relay, on Si₀.₅Ge₀.₅(100)-(2×1), with one H on each dimer atom (after 1 H₂O), at site 5", "sort": "cleavage of a back bond", "process": "chemical etching, by neutral molecules or atoms in a vacuum, with no ions, light or solvent", "equation": "(*Ge)(*Si)Ge(OH)₂ + H₂O(g) + H₂O(g) → (*Ge)Ge(OH)₃ + *SiH + H₂O(g)", "notation": "A star marks an atom that is bound to the rest of the solid, a dot a dangling bond, and (g) one molecule or atom in the gas.", "surface": "Si₀.₅Ge₀.₅(100)-(2×1), with one H on each dimer atom. On the reacting Ge atom, OH took the place of H. The surface had already been through (*Ge)(*Si)(*SiH)Ge(OH) + H₂O(g) → (*Ge)(*Si)Ge(OH)₂ + *SiH₂. Each earlier step gave the lowest such product that a search found, whatever its barrier.", "molecules": ["H₂O, water"], "series": [{"series": "A molecule breaks one of a surface atom's bonds (the etchant: H₂O; the surface: Si₀.₅Ge₀.₅(100)-(2×1), with one H on each dimer atom; the site: 5; the bond: to *Si (a back bond); the atom's end groups: (OH)₂; the atom's bonds to the solid: 2; the earlier steps: 1 × H₂O)", "what_changes": "the proton's relay", "here": "H₂O"}, {"series": "A molecule breaks one of a surface atom's bonds (the etchant: H₂O; the proton's relay: H₂O; the surface: Si₀.₅Ge₀.₅(100)-(2×1), with one H on each dimer atom; the site: 5; the atom's end groups: (OH)₂; the atom's bonds to the solid: 2; the earlier steps: 1 × H₂O; the kind of bond: one to the solid)", "what_changes": "the bond", "here": "to *Si (a back bond)"}, {"series": "A molecule breaks one of a surface atom's bonds (the etchant: H₂O; the proton's relay: H₂O; the atom's end groups: (OH)₂; the atom's bonds to the solid: 2; the earlier steps: 1 × H₂O; the kind of bond: one to the solid)", "what_changes": "the surface and its site, and where an atom has unlike bonds the one that breaks", "here": "Si₀.₅Ge₀.₅(100)-(2×1), with one H on each dimer atom; site 5; (*Ge)(*Si)Ge(OH)₂; bond to *Si (a back bond)"}, {"series": "A molecule breaks one of a surface atom's bonds (the etchant: H₂O; the proton's relay: H₂O; the surface: Si₀.₅Ge₀.₅(100)-(2×1), with one H on each dimer atom; the site: 5; the atom's end groups at first: (OH); the kind of bond: one to the solid; the earlier steps' gas: H₂O)", "what_changes": "the number of earlier steps on that atom, and where an atom has unlike bonds the one that breaks", "here": "1, (*Ge)(*Si)Ge(OH)₂, bond to *Si (a back bond)"}], "method": {"slab": "The slab was cut from the bulk crystal, with 7 atomic layers and an H-capped back. The lowest 2 layers and their H are held. For this record DFT relaxed all but the 32 held atoms of the slab's 84 (Ge₂₈Si₂₈H₂₆O₂), in a periodic cell of 11.07 by 11.07 Å at 90° (1.22 nm²) that is 27.5 Å high. The cell's sides and the held atoms' places were set beforehand, with our DFT code, another plane-wave PAW code.", "dft": "Plane-wave PAW DFT in VASP 6.6.1, with a cutoff of 500 eV, a 2×2 mesh of k-points shifted from Γ by 0.5 and 0.5 of a step, Gaussian smearing of 0.01 eV and a dipole correction. Each gas is one molecule in a box, at the same cutoff. The PAW datasets are VASP's Ge_GW, Ge_d, H_GW, O_GW_new and Si, whose projectors are applied in real space on slabs. Of an element's two, the one with the d shell as valence is for its atoms in the bonds that the search named, those that leave, those bound to N, O or F before the step, and a gas's. Structures were converged on r²SCAN+rVV10's own forces, to 0.03 eV/Å unless a doubt says otherwise, by our optimiser, in which a learned potential only chooses the next point. Each energy is then a single point from a fresh start, with its total moment held at a whole number. Where a closed shell on a slab had orbitals that polarise easily, or a narrow gap, a start with opposed moments was tried too, and a triplet if that won, if the gap was narrow or, in r²SCAN+rVV10, if one atom had filled and empty levels close together. A molecule with a small gap was tried at other total moments. Other methods began from r²SCAN+rVV10's moments, and on a slab kept an open shell's total. The lowest state is given, and that search can miss a lower one. The values in HSE06-D3(BJ), rev-vdW-DF2 and RPBE are such single points on r²SCAN+rVV10's structures, and not those methods' own minima or saddles. RPBE has no dispersion term, so can put a state that dispersion binds, as it does a large adsorbed molecule, far too high. Short launches in RPBE start each run, seed its spins, and print the charges of r²SCAN+rVV10's orbitals, which they then hold still. Their energies and forces, of which VASP can warn, aren't used. HSE06's exact exchange is on VASP's coarser grid (PRECFOCK = Fast), which by an estimate puts about 1% of such cases off by 0.02 to 0.05 eV, or over 10% of a small value.", "search": "Paths were searched with the potential PET-MAD (PET-MAD-S 1.6, learned from r²SCAN without spin), with D3(BJ) added. From 1 choice of reacting atoms it relaxed 177 poses with the bonds half made, tried to climb from 27 of them to saddles, and drove the bonds from 16 other starts, and found 13 paths, repeats included. 5 of the lowest paths were then tried in DFT. The record gives one that runs downhill from the gas if there is one, and otherwise the lowest, preferring those without side reactions. Each saddle has a negative curvature in DFT, and was followed down on both sides. A lower path, or another reaction altogether, may exist. Any barrier between the gas and the path's start wasn't searched for in DFT. Beside those counts, a second search from 36 new starts, with another learned potential, offered DFT two further paths. The path that is given came from it. The lowest product was also sought by a second search, from new starts. Adsorbed forms were then sought again, by 236 relaxations on PET-MAD, this time also keeping those in which a proton passes to a base. DFT relaxed none of the new forms.", "clusters": "A value “on a cluster” is the slab's in HSE06-D3(BJ), plus the named method's less HSE06-D3(BJ)'s on H18Ge2O4Si4, which is cut from each structure around the reacting atoms, with H on its 11 cut bonds. A gas is its own cluster. Those runs are PySCF's, all-electron and scalar-relativistic (X2C), with density fitting and no counterpoise correction. The functionals are in x2c-TZVPPall with added diffuse functions, and the VV10 and rVV10 terms are evaluated on densities that were converged without them. Whatever the cluster leaves out, such as most of a molecule's binding by dispersion, stays the hybrid's. As a test of the cut, the change from r²SCAN+rVV10 to HSE06-D3(BJ) in the barrier differs by 0.00 eV between cluster and slab, or 0% of that value. In six steps of deposition, ωB97M-V's values on a cluster lay a mean 0.07 eV (6%) from its values on the whole slab in our DFT code, mostly binding more, and 0.19 eV (25%) for one adsorption.", "zero_point_terms": "They are harmonic, from the vibrations of 17 atoms at and around the reacting bonds, with all the others held. DFT's are from central differences of 0.03 Å, which soften the turning of an X–H, so that a free H₂'s or HF's reads up to about 200i cm⁻¹. "}, "known_errors": ["Where 17 saddles from the same search were set against experiments, mostly for small molecules on silicon and metals, r²SCAN+rVV10's energy from the gas was off by 0.38 eV on average (70% of their mean size), and too low in 16. Against seven measured activation energies of eliminations from silanes, halodisilanes and germanes in the gas, r²SCAN+rVV10 with zero-point terms was off by 0.18 eV on average (8%), and missed our mark on the changes between like reactions (0.28 eV off, or about 100% of their mean size). On those molecules ωB97M-V (7%) and CCSD(T) (5%) met our marks. The highest step of one atom's removal didn't predict the measured activation energies of eight whole etches of Si and SiO₂, and missed our mark. Three of those, all by halogens or their atoms, had a stage for which no path to a stable product was found, and the other five were off by 0.8 eV on average (about 80%). These checks, and any counts of repeated searches, are from calculations in our DFT code, another code. The quickest 26 of 28 steps that were searched afresh in both codes had the same sort of outcome, though in one a search found only a part of the path. Their r²SCAN+rVV10 barriers and other energies differed by a mean 0.018 eV (under 2%), and by at most 0.05 eV but for two reaction energies (0.13 and 0.28 eV), whose searches probably found different products. The other 2 weren't compared.", "In a random 44 steps with a whole barrier, a harder search from another seed moved that by a mean 0.04 eV (3%), and lowered no highest saddle by over 0.05 eV, but in two it found only a barrier 0.3 or 0.5 eV (5 or 48%) higher. Of eight with a partial or stray path, it lowered one by 1.05 eV (75% of those barriers' mean). Of 11 with no barrier, it gave a saddle in one. ", "Energies are electronic ones, extrapolated to no smearing, with no zero-point, thermal or entropy terms and no spin–orbit coupling. They hold for this slab and coverage, and the slab's size wasn't varied for this case.", "A lower adsorbed form may still lie nearby. ", "A surface that earlier steps prepared may not be in its lowest form. "], "doubts": ["The alloy is one random arrangement, with each layer half Ge and every dimer Si–Ge, whereas Ge gathers at a real face.", "Some of these results are doubtful; see the notes after them."], "reacting_bonds": {"mechanism_searched": "The reacting Ge atom gains OH, and the Si atom from which it parts gains H. The proton goes by way of a second H₂O, which takes it and gives up one of its own.", "site_and_mechanism": "by a relay", "bonds_to_form": ["Ge54–O85", "O88–H86", "Si43–H89"], "bonds_to_break": ["O85–H86", "O88–H89", "Ge54–Si43"]}, "outcome": "One saddle was found on the path.", "values": [{"quantity": "barrier", "definition": "The energy of the saddle less that of the adsorbed complex. The path itself starts 0.22 eV above the latter, and no barrier between those two was calculated.", "eV": {"r²SCAN+rVV10": 2.2, "HSE06-D3(BJ)": 2.38, "rev-vdW-DF2": 2.19, "RPBE": 2.45, "ωB97M-V on a cluster": 2.44}, "agreement": "The slab's 3 methods with dispersion span 0.19 eV, or 9% of r²SCAN+rVV10's value.", "zero_point_term_to_add_eV": {"r²SCAN+rVV10": -0.15}}, {"quantity": "saddle's energy from the gas"}, {"quantity": "reverse barrier"}, {"quantity": "adsorption energy", "definition": "The energy of the adsorbed complex less that of the reactants apart. It's negative where the gas binds, before it reacts. Only places near the reacting sites were searched.", "eV": {"r²SCAN+rVV10": -1.07, "HSE06-D3(BJ)": -1.01, "rev-vdW-DF2": -1.01, "RPBE": -0.45, "ωB97M-V on a cluster": -0.94}, "agreement": "The slab's 3 methods with dispersion agree on the sign, and span 0.06 eV, or 6% of r²SCAN+rVV10's value. RPBE, without dispersion, has the same sign as r²SCAN+rVV10.", "zero_point_term_to_add_eV": {"r²SCAN+rVV10": 0.21}}, {"quantity": "reaction energy", "definition": "The energy of the products apart less that of the reactants apart. It's negative where the step releases energy. The surface after was relaxed from this path's end, and may not be in its lowest form.", "eV": {"r²SCAN+rVV10": -0.02, "HSE06-D3(BJ)": 0.14, "rev-vdW-DF2": 0.05, "RPBE": 0.44, "ωB97M-V on a cluster": -0.03}, "agreement": "The slab's 3 methods with dispersion lie on both sides of zero, and span 0.16 eV.", "zero_point_term_to_add_eV": {"r²SCAN+rVV10": 0.0}}, {"quantity": "reaction energy before anything leaves", "definition": "The energy of the path's end less that of the reactants apart.", "eV": {"r²SCAN+rVV10": -0.32, "HSE06-D3(BJ)": -0.09, "rev-vdW-DF2": -0.19, "RPBE": 0.56, "ωB97M-V on a cluster": -0.25}, "agreement": "The slab's 3 methods with dispersion agree on the sign, and span 0.23 eV, or 72% of r²SCAN+rVV10's value. RPBE, without dispersion, has the opposite sign to r²SCAN+rVV10.", "zero_point_term_to_add_eV": {"r²SCAN+rVV10": 0.13}}, {"quantity": "desorption energy of what leaves", "definition": "The energy of the products apart less that of the path's end. It includes the surface's relaxation afterwards, and no barrier to it was searched for.", "eV": {"r²SCAN+rVV10": 0.3, "HSE06-D3(BJ)": 0.23, "rev-vdW-DF2": 0.24, "RPBE": -0.12, "ωB97M-V on a cluster": 0.22}, "agreement": "The slab's 3 methods with dispersion agree on the sign, and span 0.07 eV, or 23% of r²SCAN+rVV10's value. RPBE, without dispersion, has the opposite sign to r²SCAN+rVV10.", "zero_point_term_to_add_eV": {"r²SCAN+rVV10": -0.13}}], "notes": ["A separate search over sites and conformers found no product of this equation alone that lies more than 0.05 eV below this path's."], "states": {"about": "All of these are r²SCAN+rVV10's, unless a key names another method. An atom's number is its place in the cell, and a bonded neighbour is any atom within about 1.3 times the sum of the covalent radii, which at a saddle can be a mere contact. Energies count from the surface before the step, with any arriving gas far away. An imaginary wavenumber is from DFT's curvature along a direction that the optimiser's model gave, so its size is roughly a lower limit. Stiff vibrations are the harmonic ones above 1300 cm⁻¹, of the atoms around the reacting bonds alone. A slab's gap and edges are those of the whole thin slab at its k-points, surface states and underside included, so they aren't the material's own. Those points omit Γ, so they can overstate even the slab's gap, and serve only to compare states. Where a molecule has no bound empty level, its LUMO is a state of its box. The dipole is the whole cell's, and is positive where its positive end is on top. Bader's charges are left out where their basins were doubtful, and on a slab with covalent bonds between like atoms, where their signs can mislead. Hirshfeld's are on another scale, and are usually several times smaller. ", "in_order": [{"state": "the surface before the step", "is": "a minimum", "lengths_Å": {"Ge54–Si43": 2.4}, "stiff_vibrations_per_cm": [2168, 3717, 3773], "bonded_neighbours_Å": {"Si43": "Si51 2.34, Si35 2.36, Si34 2.38, Ge54 2.40", "Ge54": "O82 1.79, O80 1.80, Si43 2.40, Ge46 2.44"}, "hirshfeld_charges_e": {"Si43": 0.0, "Ge54": 0.3}, "gap_eV": {"r²SCAN+rVV10": 1.69, "HSE06-D3(BJ)": 2.09}, "band_edges_from_the_vacuum_eV": {"r²SCAN+rVV10": {"highest_filled": -5.06, "lowest_empty": -3.37}, "HSE06-D3(BJ)": {"highest_filled": -5.3, "lowest_empty": -3.21}}, "dipole_e_Å": -0.03}, {"state": "the first arriving gas", "is": "a molecule of H₂O", "lengths_Å": {"O85–H86": 0.96}, "stiff_vibrations_per_cm": [1629, 3778, 3882], "bonded_neighbours_Å": {"O85": "H86 0.96, H87 0.96", "H86": "O85 0.96"}, "hirshfeld_charges_e": {"O85": -0.31, "H86": 0.15}, "homo_lumo_gap_eV": {"r²SCAN+rVV10": 7.19, "HSE06-D3(BJ)": 7.95}}, {"state": "the second arriving gas", "is": "a molecule of H₂O", "lengths_Å": {"O88–H89": 0.96}, "stiff_vibrations_per_cm": [1629, 3778, 3882], "bonded_neighbours_Å": {"O88": "H89 0.96, H90 0.96", "H89": "O88 0.96"}, "hirshfeld_charges_e": {"O88": -0.31, "H89": 0.15}, "homo_lumo_gap_eV": {"r²SCAN+rVV10": 7.19, "HSE06-D3(BJ)": 7.95}}, {"state": "the adsorbed complex", "is": "a minimum off the path, the lowest that was found with the gas whole, which may lie at another site", "energy_eV": -1.07, "lengths_Å": {"O88–H86": 3.2, "O85–H86": 0.96, "O88–H89": 0.99, "O88–H81": 1.7, "H87–O82": 1.73}, "bonded_neighbours_Å": {"H81": "O80 0.99", "O82": "H84 0.97, Ge54 1.82", "O85": "H86 0.96, H87 0.98", "H86": "O85 0.96", "H87": "O85 0.98", "O88": "H90 0.96, H89 0.99", "H89": "O88 0.99"}, "hirshfeld_charges_e": {"H81": 0.09, "O82": -0.28, "O85": -0.26, "H86": 0.17, "H87": 0.11, "O88": -0.25, "H89": 0.11}, "gap_eV": {"r²SCAN+rVV10": 1.71, "HSE06-D3(BJ)": 2.1}, "dipole_e_Å": 0.02}, {"state": "the path's start", "is": "a minimum", "energy_eV": -0.84, "lengths_Å": {"Ge54–O85": 3.44, "O88–H86": 1.89, "Si43–H89": 5.17, "O85–H86": 0.98, "O88–H89": 0.96, "Ge54–Si43": 2.4}}, {"state": "the saddle", "is": "a saddle", "lengths_Å": {"Ge54–O85": 1.86, "O88–H86": 1.05, "Si43–H89": 1.85, "O85–H86": 1.46, "O88–H89": 1.2, "Ge54–Si43": 3.74}, "angles_deg": {"H86–O85–Ge54": 101, "Si43–Ge54–O85": 94, "O85–H86–O88": 164, "H89–O88–H86": 100, "O88–H89–Si43": 161, "Ge54–Si43–H89": 49}, "imaginary_wavenumber_per_cm": 835, "stiff_vibrations_per_cm": [1449, 1649, 2099, 2336, 3621, 3684, 3732, 3765], "bonded_neighbours_Å": {"Si43": "H89 1.85, Si51 2.35, Si34 2.35, Si35 2.36", "Ge54": "O80 1.78, O82 1.78, O85 1.86, Ge46 2.48", "O85": "H87 0.97, Ge54 1.86", "H86": "O88 1.05", "O88": "H90 0.97, H86 1.05, H89 1.20", "H89": "O88 1.20, Si43 1.85"}, "hirshfeld_charges_e": {"Si43": -0.08, "Ge54": 0.43, "O85": -0.26, "H86": 0.11, "O88": -0.14, "H89": 0.04}, "gap_eV": {"r²SCAN+rVV10": 1.51, "HSE06-D3(BJ)": 1.91}, "dipole_e_Å": 0.11}, {"state": "the path's end", "is": "a minimum", "energy_eV": -0.32, "lengths_Å": {"Ge54–O85": 1.82, "O88–H86": 0.98, "Si43–H89": 1.48, "O85–H86": 1.87, "O88–H89": 2.93, "Ge54–Si43": 3.9}, "stiff_vibrations_per_cm": [1615, 2179, 2232, 3469, 3564, 3738, 3768, 3792], "bonded_neighbours_Å": {"Si43": "H89 1.48, Si51 2.34, Si35 2.35, Si34 2.35", "Ge54": "O82 1.77, O80 1.78, O85 1.82, Ge46 2.50", "O85": "H87 0.97, Ge54 1.82", "H86": "O88 0.98", "O88": "H90 0.96, H86 0.98", "H89": "Si43 1.48"}, "hirshfeld_charges_e": {"Si43": 0.06, "Ge54": 0.45, "O85": -0.29, "H86": 0.11, "O88": -0.24, "H89": -0.09}, "gap_eV": {"r²SCAN+rVV10": 1.81, "HSE06-D3(BJ)": 2.22}, "dipole_e_Å": -0.04}, {"state": "the surface after the step", "is": "a minimum", "lengths_Å": {"Ge54–O85": 1.79, "Si43–H89": 1.49, "Ge54–Si43": 3.73}, "stiff_vibrations_per_cm": [2160, 2172, 3723, 3731, 3787], "bonded_neighbours_Å": {"Si43": "H89 1.49, Si51 2.33, Si35 2.34, Si34 2.38", "Ge54": "O80 1.78, O85 1.79, O82 1.79, Ge46 2.44", "O85": "H87 0.96, Ge54 1.79", "H89": "Si43 1.49"}, "hirshfeld_charges_e": {"Si43": 0.06, "Ge54": 0.44, "O85": -0.31, "H89": -0.09}, "gap_eV": {"r²SCAN+rVV10": 1.82, "HSE06-D3(BJ)": 2.22}, "band_edges_from_the_vacuum_eV": {"r²SCAN+rVV10": {"highest_filled": -5.26, "lowest_empty": -3.44}, "HSE06-D3(BJ)": {"highest_filled": -5.48, "lowest_empty": -3.27}}, "dipole_e_Å": -0.11}, {"state": "the leaving gas", "is": "a molecule of H₂O", "lengths_Å": {"O88–H86": 0.96}, "stiff_vibrations_per_cm": [1636, 3781, 3884], "bonded_neighbours_Å": {"H86": "O88 0.96", "O88": "H90 0.96, H86 0.96"}, "hirshfeld_charges_e": {"H86": 0.15, "O88": -0.31}, "homo_lumo_gap_eV": {"r²SCAN+rVV10": 7.19, "HSE06-D3(BJ)": 7.96}}]}, "structures": {"about": "Positions in Å of the reacting groups and the atoms that hold them, with the vacuum along +z. The minima and saddles are r²SCAN+rVV10's. The slab is periodic in its plane, so two bonded atoms may be printed a cell apart.", "the path's start": "Si34 5.59 8.31 12.65; Si35 2.74 11.00 12.44; Si43 4.17 9.78 13.89; Ge46 1.25 6.91 13.88; Si51 4.98 11.57 15.17; Ge54 2.83 8.24 15.16; O80 3.97 7.00 15.83; O82 2.25 8.85 16.77; O85 6.00 8.78 16.38; H86 5.63 9.16 17.20; H87 5.46 7.99 16.26; O88 4.33 9.41 18.55; H89 4.21 10.22 19.04; H90 3.52 9.30 18.00", "the saddle": "Si34 5.58 8.35 12.58; Si35 2.73 10.96 12.48; Si43 4.12 9.65 13.88; Ge46 1.22 6.93 14.02; Si51 5.01 11.50 15.02; Ge54 1.87 7.82 16.24; O80 0.69 7.64 17.55; O82 2.54 9.37 16.82; O85 3.20 6.63 16.77; H86 4.40 7.44 16.62; H87 3.02 6.33 17.67; O88 5.09 8.18 16.33; H89 4.50 8.64 15.38; H90 4.98 8.90 16.97", "the path's end": "Si34 5.60 8.30 12.58; Si35 2.74 11.04 12.38; Si43 4.16 9.76 13.74; Ge46 1.25 6.91 14.08; Si51 4.95 11.48 15.12; Ge54 2.03 7.74 16.30; O80 0.73 7.70 17.52; O82 2.78 9.26 16.80; O85 3.23 6.44 16.75; H86 4.84 7.38 16.60; H87 3.10 6.18 17.67; O88 5.33 8.21 16.38; H89 3.24 8.82 14.42; H90 6.18 8.16 16.83"}, "notes_on_the_results": {"doubts": ["Another proposed path, which might be lower, came to nothing in DFT. It reacted in another way first."]}, "run_times": ["relaxations with the learned potential PET-MAD and D3(BJ), 2 runs (81 to 84 atoms): 46 to 292 s each on 8 vCPUs (AMD EPYC).", "search for the lowest product with the learned potential PET-MAD and D3(BJ), 3 runs (84 to 90 atoms): 300 to 427 s each on 16 vCPUs (AMD EPYC).", "search for the step's paths with the learned potential PET-MAD and D3(BJ) (90 atoms): 4,433 s on 16 vCPUs (AMD EPYC).", "starts for a second search with the learned potential PET-MAD and D3(BJ) (90 atoms): 297 s on 8 vCPUs (AMD EPYC).", "searches for saddles and their ends with a learned potential, and not DFT (90 atoms): 364 s on one shared H100.", "single points on a second search's paths with the learned potential PET-MAD and D3(BJ) (90 atoms): 128 s on 4 vCPUs (Intel Xeon).", "first guesses at the step's saddles with the learned potential PET-MAD and D3(BJ) (87 atoms): 192 s on 16 vCPUs (AMD EPYC).", "relaxations with a learned potential, and not DFT (87 atoms): 80 s on one shared H100.", "checks of the proposed structures with the learned potential PET-MAD and D3(BJ) (87 atoms): 17 s on 8 vCPUs (Intel Xeon).", "search for adsorbed complexes with the learned potential PET-MAD and D3(BJ), 2 runs (90 atoms): 690 to 933 s each on 16 vCPUs (AMD EPYC, Intel Xeon).", "single points of a molecule or a capped cluster in HSE06-D3(BJ), ωB97M-V, r²SCAN+rVV10, in a triple-zeta basis, in PySCF, 3 runs (3 to 22 atoms): 7 to 290 s each on 8 vCPUs (AMD EPYC, Intel Xeon).", "single points of a molecule or a capped cluster in HSE06-D3(BJ), ωB97M-V, r²SCAN+rVV10, in a triple-zeta basis, in PySCF, 4 runs (25 to 28 atoms): 172 to 286 s each on 16 vCPUs (AMD EPYC, Intel Xeon)."]}